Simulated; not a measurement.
{"formula": "Ni3Cu", "space_group": "P6_3/mmc", "property": "plasma frequency and Fermi velocity", "method": {"name": "r²SCAN", "program": "The DFT code and BoltzTraP2 26.3.1", "known_error": "In our tests on 28 metals, its plasma frequencies missed the measured ones by 13% in the median and were mostly too high, most of all in the magnets Fe and FeSn, at 1.7 and 2.6 times the measured."}, "notes": ["BoltzTraP2 interpolated the bands from 3059 irreducible k-points. The sums over the Fermi surface are at 300 K, without spin–orbit coupling. The plasma frequency is Drude's, unscreened. All electrons are taken to have one mean free path λ, which isn't calculated. Correlations that make electrons heavier are left out.", "These are the figures of the magnetic order that is given, and can change much with that order.", "The remaining notes are on the crystal's structure and ground state.", "r²SCAN can give a metal moments that are too large, or that the real one lacks, and can choose the wrong order."], "caution": "The crystal's structure or ground state is in some doubt; see the notes after the results.", "values": {"plasma_frequency_eV": 5.66, "rms_fermi_velocity_1e5_m_per_s": 4.29, "resistivity_times_mean_free_path_1e-16_ohm_m2": 8.36, "lowest_plasma_frequency_eV": 5.2, "highest_plasma_frequency_eV": 5.88, "resistivity_times_mean_free_path_along_best_axis_1e-16_ohm_m2": 7.63, "resistivity_times_mean_free_path_along_worst_axis_1e-16_ohm_m2": 10.3, "spin_polarisation_of_current_percent": 58}, "structure": {"cell": {"a": 4.935, "c": 4.069}, "sites": [["Ni", "6h", 0.8346, 0.6692, 0.25], ["Cu", "2c", "1/3", "2/3", 0.25]], "relaxed_in": "r²SCAN", "starting_structure": "a calculated one from the Alexandria database"}, "ground_state": {"method": "r²SCAN", "program": "dft", "energy_above_hull_meV_per_atom": 67, "magnetic_order": "ferromagnetic"}, "notes_on_the_results": {"notes": ["The plasma frequency is 5.88 eV in the ab plane and 5.20 along c, with a root mean square of 5.66.", "The resistivity times λ is 7.63 × 10⁻¹⁶ Ω m² in the ab plane and 10.3 along c, with a harmonic mean of 8.36.", "The mean plasma frequency is 5.03 eV for the majority spin and 2.61 eV for the minority spin, which add in squares. In these sums the two spins have 0.16 and 0.55 states per eV and atom, with root-mean-square velocities of 8.03 and 2.25 × 10⁵ m/s. With one relaxation time, the current's spin polarisation is 58%, in favour of the majority spin.", "The remaining notes are on the crystal's structure and ground state.", "Another structure of this formula, one from Alexandria in space group R-3m, lies 41 meV per atom below the crystal."]}, "run_times": {"this_property": ["r²SCAN single point with band energies, 18 runs (8 atoms, 1,200 k-points, spin-polarised): from 13 s (bands at 98 k-points) to 31 s (bands at 320 k-points) on 16 vCPUs (AMD EPYC), summing to 6.1 min.", "BoltzTraP2, band interpolation and Boltzmann transport, 5 runs (8 atoms): from 41 s (19 bands, 189 irreducible k-points) to 2.5 min (20 bands, 3,059 irreducible k-points) on 4 vCPUs (AMD EPYC), summing to 6.0 min.", "Together these used 2.0 vCPU-hours."]}}